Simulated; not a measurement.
{"series": "ZnO with n Ca on cation sites, in a cell of 48 formula units, as a film at +3% strain", "what_changes": "the number n", "about": "These values are gathered from the members' own records, and the series may have further members that aren't given here. A pair of members is compared in the methods that have both. The methods disagree on it if two put it in opposite orders, each by more than any stated margin, and it's otherwise too close to tell if one is within that margin. Signs are counted likewise. A percentage is null where the mean size is within the margin. Agreement between methods doesn't show that they're right.", "quantities": [{"quantity": "the wurtzite phase's gap, in eV", "methods_and_checks": ["DFT, from structures that the learned potential PET-MAD proposed. Each semilocal functional has its own relaxations, and any other method is a single point on those of r²SCAN+rVV10. A film is a bulk cell, strained from its own composition's stress-free wurtzite phase. The gap counts a defect's level. The nearest checks against measurements follow. The HSE06 gap, against AlScN, AlBN, AlYN and ZnMgO films: 12% off on 13 values (mark 10%); the changes are 39% off; 7 of 8 go the right way. This missed our marks."], "members": [{"member": "n = 0 (Zn48O48)", "r²SCAN+rVV10": 1.23, "r²SCAN": 1.28, "PBEsol": 0.74, "LDA": 0.83, "HSE06": 2.57, "G₀W₀@r²SCAN": 3.07}, {"member": "n = 4 (Zn44Ca4O48)", "r²SCAN+rVV10": 1.48, "r²SCAN": 1.52, "PBEsol": 1.0, "LDA": 1.1, "HSE06": 2.79}, {"member": "n = 12 (Zn36Ca12O48)", "r²SCAN+rVV10": 1.86, "r²SCAN": 1.89, "PBEsol": 1.38, "LDA": 1.5, "HSE06": 3.09}], "agreement": {"margin": 0.03, "all methods": {"on_each_member's_sign": {"agree": 3, "disagree": 0}, "on_each_pair's_order": {"agree": 3, "disagree": 0}}, "r²SCAN against r²SCAN+rVV10": {"on_each_member's_sign": {"agree": 3, "disagree": 0}, "on_each_pair's_order": {"agree": 3, "disagree": 0}, "mean_difference": 0.04, "mean_absolute_difference_as_percent_of_the_mean_size": 2.6, "mean_absolute_difference_in_changes_between_members_as_percent_of_their_mean_size": 3.2}, "PBEsol against r²SCAN+rVV10": {"on_each_member's_sign": {"agree": 3, "disagree": 0}, "on_each_pair's_order": {"agree": 3, "disagree": 0}, "mean_difference": -0.483, "mean_absolute_difference_as_percent_of_the_mean_size": 31.7, "mean_absolute_difference_in_changes_between_members_as_percent_of_their_mean_size": 1.6}, "LDA against r²SCAN+rVV10": {"on_each_member's_sign": {"agree": 3, "disagree": 0}, "on_each_pair's_order": {"agree": 3, "disagree": 0}, "mean_difference": -0.38, "mean_absolute_difference_as_percent_of_the_mean_size": 24.9, "mean_absolute_difference_in_changes_between_members_as_percent_of_their_mean_size": 6.3}, "HSE06 against r²SCAN+rVV10": {"on_each_member's_sign": {"agree": 3, "disagree": 0}, "on_each_pair's_order": {"agree": 3, "disagree": 0}, "mean_difference": 1.29, "mean_absolute_difference_as_percent_of_the_mean_size": 84.9, "mean_absolute_difference_in_changes_between_members_as_percent_of_their_mean_size": 17.5}}}, {"quantity": "the barrier to uniform reversal by the layered hexagonal structure, in meV per formula unit", "methods_and_checks": ["DFT, from structures that the learned potential PET-MAD proposed. Each semilocal functional has its own relaxations, and any other method is a single point on those of r²SCAN+rVV10. A film is a bulk cell, strained from its own composition's stress-free wurtzite phase. A barrier is its top over the starting state, so it leaves out the larger climb from any lower structure on the way. Barriers have no measured values. The nearest checks against measurements follow, for r²SCAN+rVV10. The steepest slope of a uniform reversal's energy against its polarisation, in stress-free cells, against alloy films' coercive fields: 4.0 times as large on 9 values (mark 50%). This missed our marks. In clamped AlScN it's 6 times. Films switch by nuclei and moving walls. That slope's relative changes, against those of coercive fields: the changes are 39% off; 12 of 14 go the right way. This met our marks."], "members": [{"member": "n = 0 (Zn48O48)", "r²SCAN+rVV10": 108.8, "r²SCAN": 114.9, "PBEsol": 117.4, "LDA": 123.9, "HSE06": 149.5, "RPA@r²SCAN": 128.4}, {"member": "n = 4 (Zn44Ca4O48)", "r²SCAN+rVV10": 92.0, "r²SCAN": 98.0, "PBEsol": 100.5, "LDA": 104.2, "HSE06": 128.5}, {"member": "n = 12 (Zn36Ca12O48)", "r²SCAN+rVV10": 62.7, "r²SCAN": 70.8, "PBEsol": 72.0, "LDA": 71.1, "HSE06": 91.6}], "agreement": {"margin": 2.0, "all methods": {"on_each_member's_sign": {"agree": 3, "disagree": 0}, "on_each_pair's_order": {"agree": 3, "disagree": 0}}, "r²SCAN against r²SCAN+rVV10": {"on_each_member's_sign": {"agree": 3, "disagree": 0}, "on_each_pair's_order": {"agree": 3, "disagree": 0}, "mean_difference": 6.73, "mean_absolute_difference_as_percent_of_the_mean_size": 7.7, "mean_absolute_difference_in_changes_between_members_as_percent_of_their_mean_size": 4.6}, "PBEsol against r²SCAN+rVV10": {"on_each_member's_sign": {"agree": 3, "disagree": 0}, "on_each_pair's_order": {"agree": 3, "disagree": 0}, "mean_difference": 8.8, "mean_absolute_difference_as_percent_of_the_mean_size": 10.0, "mean_absolute_difference_in_changes_between_members_as_percent_of_their_mean_size": 1.7}, "LDA against r²SCAN+rVV10": {"on_each_member's_sign": {"agree": 3, "disagree": 0}, "on_each_pair's_order": {"agree": 3, "disagree": 0}, "mean_difference": 11.9, "mean_absolute_difference_as_percent_of_the_mean_size": 13.5, "mean_absolute_difference_in_changes_between_members_as_percent_of_their_mean_size": 14.5}, "HSE06 against r²SCAN+rVV10": {"on_each_member's_sign": {"agree": 3, "disagree": 0}, "on_each_pair's_order": {"agree": 3, "disagree": 0}, "mean_difference": 35.4, "mean_absolute_difference_as_percent_of_the_mean_size": 40.3, "mean_absolute_difference_in_changes_between_members_as_percent_of_their_mean_size": 25.6}}}, {"quantity": "the barrier on the lowest free path found, in meV per formula unit", "methods_and_checks": ["DFT, from structures that the learned potential PET-MAD proposed. Each semilocal functional has its own relaxations, and any other method is a single point on those of r²SCAN+rVV10. A film is a bulk cell, strained from its own composition's stress-free wurtzite phase. A barrier is its top over the starting state, so it leaves out the larger climb from any lower structure on the way. On a free path the rows of atoms needn't reverse in step, so its barrier depends on the cell's size. The main method is r²SCAN+rVV10. The other methods have only the saddle that is highest in the main one. Barriers have no measured values. The nearest checks against measurements follow, for r²SCAN+rVV10. The steepest slope of a uniform reversal's energy against its polarisation, in stress-free cells, against alloy films' coercive fields: 4.0 times as large on 9 values (mark 50%). This missed our marks. In clamped AlScN it's 6 times. Films switch by nuclei and moving walls. That slope's relative changes, against those of coercive fields: the changes are 39% off; 12 of 14 go the right way. This met our marks."], "members": [{"member": "n = 0 (Zn48O48)", "r²SCAN+rVV10": 51.7, "r²SCAN": 48.4, "PBEsol": 47.1, "LDA": 52.6, "HSE06": 49.0}, {"member": "n = 4 (Zn44Ca4O48)", "r²SCAN+rVV10": 40.9, "r²SCAN": 38.6, "PBEsol": 38.0, "LDA": 42.2, "HSE06": 40.5}, {"member": "n = 12 (Zn36Ca12O48)", "note": "Its own record lists a doubt. In PBEsol no saddle was found near the free path's top, so it has no value there.", "r²SCAN+rVV10": 28.8, "r²SCAN": 28.5, "LDA": 30.6, "HSE06": 31.6}], "agreement": {"margin": 2.0, "all methods": {"on_each_member's_sign": {"agree": 3, "disagree": 0}, "on_each_pair's_order": {"agree": 3, "disagree": 0}}, "r²SCAN against r²SCAN+rVV10": {"on_each_member's_sign": {"agree": 3, "disagree": 0}, "on_each_pair's_order": {"agree": 3, "disagree": 0}, "mean_difference": -1.97, "mean_absolute_difference_as_percent_of_the_mean_size": 4.9, "mean_absolute_difference_in_changes_between_members_as_percent_of_their_mean_size": 13.1}, "LDA against r²SCAN+rVV10": {"on_each_member's_sign": {"agree": 3, "disagree": 0}, "on_each_pair's_order": {"agree": 3, "disagree": 0}, "mean_difference": 1.33, "mean_absolute_difference_as_percent_of_the_mean_size": 3.3, "mean_absolute_difference_in_changes_between_members_as_percent_of_their_mean_size": 3.9}, "HSE06 against r²SCAN+rVV10": {"on_each_member's_sign": {"agree": 3, "disagree": 0}, "on_each_pair's_order": {"agree": 3, "disagree": 0}, "mean_difference": -0.1, "mean_absolute_difference_as_percent_of_the_mean_size": 4.9, "mean_absolute_difference_in_changes_between_members_as_percent_of_their_mean_size": 24.0}, "PBEsol against r²SCAN+rVV10": {"on_each_member's_sign": {"agree": 2, "disagree": 0}, "on_each_pair's_order": {"agree": 1, "disagree": 0}, "mean_difference": -3.75, "mean_absolute_difference_as_percent_of_the_mean_size": 8.1, "mean_absolute_difference_in_changes_between_members_as_percent_of_their_mean_size": 15.7}}}, {"quantity": "the polarisation that reverses by the layered hexagonal structure, in μC/cm²", "methods_and_checks": ["DFT, from structures that the learned potential PET-MAD proposed. Each semilocal functional has its own relaxations, and any other method is a single point on those of r²SCAN+rVV10. A film is a bulk cell, strained from its own composition's stress-free wurtzite phase. The nearest checks against measurements follow, for r²SCAN+rVV10. The polarisation, against the remanent one of AlScN, AlBN, AlYN, AlGdN, GaScN and ZnMgO films: 7% off on 15 values (mark 10%); the changes are 37% off; 6 of 6 go the right way. This met our marks."], "members": [{"member": "n = 0 (Zn48O48)", "r²SCAN+rVV10": 72.1, "r²SCAN": 71.7, "PBEsol": 73.2, "LDA": 75.0}, {"member": "n = 4 (Zn44Ca4O48)", "r²SCAN+rVV10": 66.2, "r²SCAN": 66.5, "PBEsol": 67.8, "LDA": 69.1}, {"member": "n = 12 (Zn36Ca12O48)", "r²SCAN+rVV10": 53.6, "r²SCAN": 54.7, "PBEsol": 56.2, "LDA": 56.5}], "agreement": {"margin": 0.3, "all methods": {"on_each_member's_sign": {"agree": 3, "disagree": 0}, "on_each_pair's_order": {"agree": 3, "disagree": 0}}, "r²SCAN against r²SCAN+rVV10": {"on_each_member's_sign": {"agree": 3, "disagree": 0}, "on_each_pair's_order": {"agree": 3, "disagree": 0}, "mean_difference": 0.333, "mean_absolute_difference_as_percent_of_the_mean_size": 0.9, "mean_absolute_difference_in_changes_between_members_as_percent_of_their_mean_size": 8.1}, "PBEsol against r²SCAN+rVV10": {"on_each_member's_sign": {"agree": 3, "disagree": 0}, "on_each_pair's_order": {"agree": 3, "disagree": 0}, "mean_difference": 1.77, "mean_absolute_difference_as_percent_of_the_mean_size": 2.8, "mean_absolute_difference_in_changes_between_members_as_percent_of_their_mean_size": 8.1}, "LDA against r²SCAN+rVV10": {"on_each_member's_sign": {"agree": 3, "disagree": 0}, "on_each_pair's_order": {"agree": 3, "disagree": 0}, "mean_difference": 2.9, "mean_absolute_difference_as_percent_of_the_mean_size": 4.5, "mean_absolute_difference_in_changes_between_members_as_percent_of_their_mean_size": 0.0}}}]}